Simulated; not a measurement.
{"formula": "SbI2F6", "space_group": "P-1", "property": "orbital make-up of the electronic states", "method": {"name": "r²SCAN+rVV10, with Löwdin's projections of the states", "program": "our DFT code", "known_error": "In our tests on 61 crystals, our DFT code and VASP agreed within 0.05 eV on a centre and 1 point on a share nine times in ten, but another choice of orbitals often changes a share by 10 to 60% of itself, and typically moves a centre by 0.1 eV, or by 0.3 for an early metal's d and 0.7 for a metal's p."}, "notes": ["Our DFT code projects the states on free atoms' orbitals, made orthogonal by Löwdin's method, and our own script averages over energy, so counts and shares are approximate.", "A shell's centre is the mean energy of the middle 80% of its filled states, over all its element's atoms, and its marks are the means around their 10% and 90% points. Its count includes its share of the bonds, so a formally empty shell has one too.", "What a shell has below the lowest energy that is counted, as in the 2s bands of N, O and F, is left out, so its count can be short.", "Energies are from the valence-band top, and states are counted down to −12 eV, or −17 for Sb 5s. A shell may have gaps between its marks, so its centre is a mean and needn't be a level. Weight in a distant band can pull a mark far out, and the centre too.", "The shares of the highest filled and the lowest empty state are means over any states that are degenerate with them. Those within 0.3 eV can differ, since a flatter band nearby can outweigh that state.", "The rest of the states lies in shells that aren't named, such as most elements' outer s, or in no orbital, as between the atoms.", "These states are calculated without spin–orbit coupling, which would split I 5p and Sb 5p."], "caution": "The crystal's structure or ground state is in some doubt; see the notes after the results.", "structure": {"cell": {"a": 5.728, "b": 7.855, "c": 8.159, "alpha": 76.94, "beta": 78.95, "gamma": 80.41}, "sites": [["Sb", "2i", 0.0614, 0.2004, 0.1789], ["I", "2i", 0.3829, 0.6115, 0.2683], ["I", "2i", 0.3813, 0.2532, 0.5616], ["F", "2i", 0.0599, 0.6699, 0.0186], ["F", "2i", 0.0798, 0.6223, 0.6945], ["F", "2i", 0.189, 0.0758, 0.3797], ["F", "2i", 0.2168, 0.9129, 0.7455], ["F", "2i", 0.2207, 0.02, 0.0654], ["F", "2i", 0.3384, 0.3192, 0.1162]], "relaxed_in": "r²SCAN+rVV10", "starting_structure": "a calculated one from the Materials Project"}, "values": {"filled_shells": {"Sb 5s": {"electrons_per_atom": 0.6, "centre_eV": -9.33, "lower_mark_eV": -9.4, "upper_mark_eV": -9.3}, "Sb 5p": {"electrons_per_atom": 0.8, "centre_eV": -6.18, "lower_mark_eV": -6.5, "upper_mark_eV": -4.6}, "I 5p": {"electrons_per_atom": 4.4, "centre_eV": -2.52, "lower_mark_eV": -5.1, "upper_mark_eV": -0.5}, "F 2p": {"electrons_per_atom": 5.6, "centre_eV": -4.14, "lower_mark_eV": -6.5, "upper_mark_eV": -3.0}}, "shares_within_0.3_eV_of_the_valence_band_top_percent": {"I 5p": 97, "F 2p": 2}, "shares_within_0.3_eV_of_the_conduction_band_bottom_percent": {"I 5p": 96, "F 2p": 3, "the rest": 1}, "shares_of_the_highest_filled_state_percent": {"I 5p": 98, "F 2p": 2}, "shares_of_the_lowest_empty_state_percent": {"I 5p": 96, "F 2p": 3, "the rest": 1}}, "ground_state": {"method": "r²SCAN+rVV10", "program": "our DFT code", "energy_above_hull_meV_per_atom": 0, "magnetic_order": "none"}, "notes_on_the_results": {"notes": ["The remaining notes are on the crystal's structure and ground state.", "An estimate puts this formula's other structure higher. It rests on a stored DFT result in VASP's r²SCAN+rVV10, shifted by a fit to the scale of our DFT code's r²SCAN+rVV10. Only the shift depends on a structure that a learned potential relaxed.", "In our tests on crystals of molecules, so narrow a gap in r²SCAN+rVV10 was typically 25 to 40% narrower than HSE06's, which may itself be too narrow."]}, "run_times": {"this_property": ["Our DFT code, r²SCAN+rVV10 single point with density of states (18 atoms, 96 k-points, 560-point k-mesh for the density of states): 93 s on 16 vCPUs (AMD EPYC)."]}}